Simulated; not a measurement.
{"formula": "C12H12Br6N6Re", "space_group": "P-1", "property": "orbital make-up of the electronic states", "method": {"name": "r²SCAN+rVV10, with Löwdin's projections of the states", "program": "our DFT code", "known_error": "In our tests on 61 crystals, our DFT code and VASP agreed within 0.05 eV on a centre and 1 point on a share nine times in ten, but another choice of orbitals often changes a share by 10 to 60% of itself, and typically moves a centre by 0.1 eV, or by 0.3 for an early metal's d and 0.7 for a metal's p."}, "notes": ["Our DFT code projects the states on free atoms' orbitals, made orthogonal by Löwdin's method, and our own script averages over energy, so counts and shares are approximate.", "A shell's centre is the mean energy of the middle 80% of its filled states, over all its element's atoms, and its marks are the means around their 10% and 90% points. Its count includes its share of the bonds, so a formally empty shell has one too.", "What a shell has below the lowest energy that is counted, as in the 2s bands of N, O and F, is left out, so its count can be short.", "Energies are from the valence-band top, and states are counted down to −12 eV. A shell may have gaps between its marks, so its centre is a mean and needn't be a level. Weight in a distant band can pull a mark far out, and the centre too.", "The shares of the highest filled and the lowest empty state are means over any states that are degenerate with them. Those within 0.3 eV can differ, since a flatter band nearby can outweigh that state.", "The rest of the states lies in shells that aren't named, such as most elements' outer s, or in no orbital, as between the atoms. Most metals' empty p shells aren't projected on, so their neighbours' counts and shares take in part of that weight.", "These states are calculated without spin–orbit coupling, which would split Br 4p and Re 5d.", "The remaining notes are on the crystal's structure and ground state.", "Without a U, the gap in r²SCAN+rVV10 of a compound with moments on an open d shell can be several times too narrow.", "With spin–orbit coupling a gap in r²SCAN+rVV10 is usually too narrow, so it needn't be nearer the real one than the gap without.", "The magnetic orders were compared without spin–orbit coupling, which is strong on Re, and can change which is lowest.", "r²SCAN+rVV10 can choose the wrong magnetic order, or give one to a crystal that really has none."], "caution": "The crystal's structure or ground state is in some doubt; see the notes after the results.", "values": {"filled_shells": {"Re 5d": {"electrons_per_atom": 5.1, "centre_eV": -2.64, "lower_mark_eV": -4.0, "upper_mark_eV": -0.1}, "C 2p": {"electrons_per_atom": 2.6, "centre_eV": -5.16, "lower_mark_eV": -8.9, "upper_mark_eV": -1.6}, "N 2p": {"electrons_per_atom": 2.6, "centre_eV": -6.36, "lower_mark_eV": -9.0, "upper_mark_eV": -2.9}, "H 1s": {"electrons_per_atom": 0.5, "centre_eV": -6.49, "lower_mark_eV": -9.3, "upper_mark_eV": -4.0}, "Br 4p": {"electrons_per_atom": 5.4, "centre_eV": -2.01, "lower_mark_eV": -4.0, "upper_mark_eV": -0.7}}, "shares_within_0.3_eV_of_the_valence_band_top_percent": {"Re 5d": 49, "Br 4p": 48, "C 2p": 1, "H 1s": 1, "N 2p": 1, "the rest": 1}, "shares_within_0.3_eV_of_the_conduction_band_bottom_percent": {"Re 5d": 43, "N 2p": 27, "C 2p": 15, "Br 4p": 11, "H 1s": 1, "the rest": 3}, "shares_of_the_highest_filled_state_percent": {"Re 5d": 49, "Br 4p": 47, "C 2p": 2, "the rest": 1}, "shares_of_the_lowest_empty_state_percent": {"Re 5d": 47, "N 2p": 25, "C 2p": 14, "Br 4p": 11, "H 1s": 1, "the rest": 3}}, "structure": {"cell": {"a": 7.306, "b": 8.038, "c": 8.622, "alpha": 86.89, "beta": 77.81, "gamma": 83.64}, "sites": [["Re", "1a", 0, 0, 0], ["C", "2i", 0.1968, 0.4082, 0.5264], ["C", "2i", 0.2316, 0.5466, 0.5992], ["C", "2i", 0.2464, 0.3908, 0.3599], ["C", "2i", 0.322, 0.6669, 0.4976], ["C", "2i", 0.3337, 0.5108, 0.2591], ["C", "2i", 0.3728, 0.6495, 0.3323], ["N", "2i", 0.3846, 0.8145, 0.5228], ["N", "2i", 0.4609, 0.7886, 0.278], ["N", "2i", 0.4682, 0.8869, 0.3917], ["H", "2i", 0.1267, 0.31, 0.599], ["H", "2i", 0.1903, 0.5619, 0.7263], ["H", "2i", 0.2117, 0.2803, 0.3098], ["H", "2i", 0.3679, 0.4987, 0.1316], ["H", "2i", 0.3749, 0.8715, 0.628], ["H", "2i", 0.4807, 0.1761, 0.8356], ["Br", "2i", 0.0224, 0.9844, 0.2872], ["Br", "2i", 0.1237, 0.2823, 0.9736], ["Br", "2i", 0.3332, 0.8561, 0.9213]], "relaxed_in": "r²SCAN+rVV10", "starting_structure": "a measured one from the Crystallography Open Database"}, "ground_state": {"method": "r²SCAN+rVV10", "program": "our DFT code", "energy_above_hull_meV_per_atom": 248, "magnetic_order": "antiferromagnetic"}, "notes_on_the_results": {"notes": ["The remaining notes are on the crystal's structure and ground state.", "The spins lie 7.3 Å or more apart and hardly couple, so they would be paramagnetic at all but the lowest temperatures.", "The ground state's band edges weren't searched for again with spin–orbit coupling, so its gap with that may be too wide."]}, "run_times": {"this_property": ["Our DFT code, r²SCAN+rVV10 single point with density of states (74 atoms, 3×3×3 k-mesh, 252-point k-mesh for the density of states, spin-polarised): 6.2 min on 16 vCPUs (AMD EPYC)."]}}